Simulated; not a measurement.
{"series": "HBr splitting across the bonds of amorphous Hf₂Si₂O₅N₂", "what_changes": "the bond", "about": "These values are gathered from the members' own records, and the series may have further members that aren't given here. A pair of members is compared in the methods that have both. The methods disagree on it if two put it in opposite orders, each by more than any stated margin, and it's otherwise too close to tell if one is within that margin. Signs are counted likewise. A percentage is null where the mean size is within the margin. Agreement between methods doesn't show that they're right.", "quantities": [{"quantity": "the lowest top over the free gas, in eV", "methods_and_checks": ["Plane-wave PAW DFT in VASP 6.6.1, at Γ, in periodic amorphous cells with no surface, which a learned potential quenched or annealed and DFT relaxed. The learned potential PET-MAD searched the bonds, and r²SCAN+rVV10 repeated a few. The other methods are single points at its structures. A molecule H–Y splits across a bond M–X, to give M–Y and X–H. It reacts, with no second one to help it, and energies have no zero-point term. A top is a path's highest saddle, and its barrier counts from the lowest minimum found before it, inside the film. A lowest value is among the few bonds that DFT repeated, and a typical one is a mean over about three near the potential's median. Energies over the free gas include the strain of making room in a cell of fixed volume, which a surface would spare, and which can outweigh the bonds' own energies in a dense film or for a large molecule. At a metal, Y usually ends among several cations, of which M is only one and needn't be the nearest, so a film's different bonds can give much the same products. In a silicate X may have no second Si, so that the reaction there cuts no bridge between two Si. These reactions missed our thin check against measurements: the lowest energies of reaction were about 1.1 eV (530%) too low, the measured ones lay between our lowest and typical ones, and one of three orders was wrong. In small molecules all four functionals put such tops about 0.2 eV (15%) under CCSD(T)'s, so their agreement doesn't bound the error. A typical value is also unsure by about 0.2 eV (11 to 27%), from the choice of bonds. In films with a metal, a harder search moved values by up to 0.4 eV (about half their size), and a large molecule's typical ones by far more."], "members": [{"member": "Hf–O", "note": "Of the 7 bonds studied, the molecule splits at another bond first at 3 and falls apart with no barrier once it's put there at 3. The lowest start with no barrier lies about 1.3 eV over the free gas, in r²SCAN+rVV10. By the potential, the molecule splits at another bond first at 6 of 24 random bonds, so it may have easier ways to react. M and X stay bonded.", "r²SCAN+rVV10": 0.55, "r²SCAN": 0.99, "rev-vdW-DF2": 0.68, "PBE0-D3(BJ)": 0.48}, {"member": "Si–N", "note": "Of the 5 bonds studied, the molecule splits at another bond first at 2 and falls apart with no barrier once it's put there at 1. The lowest start with no barrier lies about 2.5 eV over the free gas, in r²SCAN+rVV10. M and X stay bonded. The path's stretches weren't all joined by saddles' own descents, so it may have a further hump.", "r²SCAN+rVV10": 1.78, "r²SCAN": 2.22, "rev-vdW-DF2": 1.89, "PBE0-D3(BJ)": 1.69}, {"member": "Si–O", "note": "Of the 6 bonds studied, the molecule splits at another bond first at 2 and falls apart with no barrier once it's put there at 1. The lowest start with no barrier lies about 1.7 eV over the free gas, in r²SCAN+rVV10. M and X stay bonded.", "r²SCAN+rVV10": 0.82, "r²SCAN": 1.26, "rev-vdW-DF2": 0.99, "PBE0-D3(BJ)": 0.72}], "agreement": {"margin": 0.1, "all methods": {"on_each_member's_sign": {"agree": 3, "disagree": 0}, "on_each_pair's_order": {"agree": 3, "disagree": 0}}, "r²SCAN against r²SCAN+rVV10": {"on_each_member's_sign": {"agree": 3, "disagree": 0}, "on_each_pair's_order": {"agree": 3, "disagree": 0}, "mean_difference": 0.44, "mean_absolute_difference_as_percent_of_the_mean_size": 41.9, "mean_absolute_difference_in_changes_between_members_as_percent_of_their_mean_size": 0.0}, "rev-vdW-DF2 against r²SCAN+rVV10": {"on_each_member's_sign": {"agree": 3, "disagree": 0}, "on_each_pair's_order": {"agree": 3, "disagree": 0}, "mean_difference": 0.137, "mean_absolute_difference_as_percent_of_the_mean_size": 13.0, "mean_absolute_difference_in_changes_between_members_as_percent_of_their_mean_size": 4.9}, "PBE0-D3(BJ) against r²SCAN+rVV10": {"on_each_member's_sign": {"agree": 3, "disagree": 0}, "on_each_pair's_order": {"agree": 3, "disagree": 0}, "mean_difference": -0.0867, "mean_absolute_difference_as_percent_of_the_mean_size": 8.3, "mean_absolute_difference_in_changes_between_members_as_percent_of_their_mean_size": 2.4}}}, {"quantity": "the barrier at the bond with the lowest top, in eV", "methods_and_checks": ["Plane-wave PAW DFT in VASP 6.6.1, at Γ, in periodic amorphous cells with no surface, which a learned potential quenched or annealed and DFT relaxed. The learned potential PET-MAD searched the bonds, and r²SCAN+rVV10 repeated a few. The other methods are single points at its structures. A molecule H–Y splits across a bond M–X, to give M–Y and X–H. It reacts, with no second one to help it, and energies have no zero-point term. A top is a path's highest saddle, and its barrier counts from the lowest minimum found before it, inside the film. A lowest value is among the few bonds that DFT repeated, and a typical one is a mean over about three near the potential's median. Energies over the free gas include the strain of making room in a cell of fixed volume, which a surface would spare, and which can outweigh the bonds' own energies in a dense film or for a large molecule. At a metal, Y usually ends among several cations, of which M is only one and needn't be the nearest, so a film's different bonds can give much the same products. In a silicate X may have no second Si, so that the reaction there cuts no bridge between two Si. These reactions missed our thin check against measurements: the lowest energies of reaction were about 1.1 eV (530%) too low, the measured ones lay between our lowest and typical ones, and one of three orders was wrong. In small molecules all four functionals put such tops about 0.2 eV (15%) under CCSD(T)'s, so their agreement doesn't bound the error. A typical value is also unsure by about 0.2 eV (11 to 27%), from the choice of bonds. In films with a metal, a harder search moved values by up to 0.4 eV (about half their size), and a large molecule's typical ones by far more."], "members": [{"member": "Hf–O", "note": "Of the 7 bonds studied, the molecule splits at another bond first at 3 and falls apart with no barrier once it's put there at 3. By the potential, the molecule splits at another bond first at 6 of 24 random bonds, so it may have easier ways to react. M and X stay bonded.", "r²SCAN+rVV10": 0.14, "r²SCAN": 0.14, "rev-vdW-DF2": 0.14, "PBE0-D3(BJ)": 0.14}, {"member": "Si–N", "note": "Of the 5 bonds studied, the molecule splits at another bond first at 2 and falls apart with no barrier once it's put there at 1. M and X stay bonded. The path's stretches weren't all joined by saddles' own descents, so it may have a further hump.", "r²SCAN+rVV10": 1.37, "r²SCAN": 1.38, "rev-vdW-DF2": 1.35, "PBE0-D3(BJ)": 1.35}, {"member": "Si–O", "note": "Of the 6 bonds studied, the molecule splits at another bond first at 2 and falls apart with no barrier once it's put there at 1. M and X stay bonded.", "r²SCAN+rVV10": 0.41, "r²SCAN": 0.42, "rev-vdW-DF2": 0.45, "PBE0-D3(BJ)": 0.38}], "agreement": {"margin": 0.1, "all methods": {"on_each_member's_sign": {"agree": 3, "disagree": 0}, "on_each_pair's_order": {"agree": 3, "disagree": 0}}, "r²SCAN against r²SCAN+rVV10": {"on_each_member's_sign": {"agree": 3, "disagree": 0}, "on_each_pair's_order": {"agree": 3, "disagree": 0}, "mean_difference": 0.00667, "mean_absolute_difference_as_percent_of_the_mean_size": 1.0, "mean_absolute_difference_in_changes_between_members_as_percent_of_their_mean_size": 0.8}, "rev-vdW-DF2 against r²SCAN+rVV10": {"on_each_member's_sign": {"agree": 3, "disagree": 0}, "on_each_pair's_order": {"agree": 3, "disagree": 0}, "mean_difference": 0.00667, "mean_absolute_difference_as_percent_of_the_mean_size": 3.1, "mean_absolute_difference_in_changes_between_members_as_percent_of_their_mean_size": 4.9}, "PBE0-D3(BJ) against r²SCAN+rVV10": {"on_each_member's_sign": {"agree": 3, "disagree": 0}, "on_each_pair's_order": {"agree": 3, "disagree": 0}, "mean_difference": -0.0167, "mean_absolute_difference_as_percent_of_the_mean_size": 2.6, "mean_absolute_difference_in_changes_between_members_as_percent_of_their_mean_size": 2.4}}}, {"quantity": "the lowest energy of reaction, in eV", "methods_and_checks": ["Plane-wave PAW DFT in VASP 6.6.1, at Γ, in periodic amorphous cells with no surface, which a learned potential quenched or annealed and DFT relaxed. The learned potential PET-MAD searched the bonds, and r²SCAN+rVV10 repeated a few. The other methods are single points at its structures. A molecule H–Y splits across a bond M–X, to give M–Y and X–H. It reacts, with no second one to help it, and energies have no zero-point term. A top is a path's highest saddle, and its barrier counts from the lowest minimum found before it, inside the film. A lowest value is among the few bonds that DFT repeated, and a typical one is a mean over about three near the potential's median. Energies over the free gas include the strain of making room in a cell of fixed volume, which a surface would spare, and which can outweigh the bonds' own energies in a dense film or for a large molecule. At a metal, Y usually ends among several cations, of which M is only one and needn't be the nearest, so a film's different bonds can give much the same products. In a silicate X may have no second Si, so that the reaction there cuts no bridge between two Si. These reactions missed our thin check against measurements: the lowest energies of reaction were about 1.1 eV (530%) too low, the measured ones lay between our lowest and typical ones, and one of three orders was wrong. In small molecules all four functionals put such tops about 0.2 eV (15%) under CCSD(T)'s, so their agreement doesn't bound the error. A typical value is also unsure by about 0.2 eV (11 to 27%), from the choice of bonds. In films with a metal, a harder search moved values by up to 0.4 eV (about half their size), and a large molecule's typical ones by far more."], "members": [{"member": "Hf–O", "note": "M and X stay bonded.", "r²SCAN+rVV10": -1.28, "r²SCAN": -0.84, "rev-vdW-DF2": -1.11, "PBE0-D3(BJ)": -1.32}, {"member": "Si–N", "r²SCAN+rVV10": -0.54, "r²SCAN": -0.13, "rev-vdW-DF2": -0.31, "PBE0-D3(BJ)": -0.77}, {"member": "Si–O", "note": "M and X stay bonded.", "r²SCAN+rVV10": -0.01, "r²SCAN": 0.44, "rev-vdW-DF2": 0.1, "PBE0-D3(BJ)": -0.13}], "agreement": {"margin": 0.1, "all methods": {"on_each_member's_sign": {"agree": 2, "disagree": 1}, "on_each_pair's_order": {"agree": 3, "disagree": 0}}, "r²SCAN against r²SCAN+rVV10": {"on_each_member's_sign": {"agree": 2, "disagree": 0, "too_close_to_tell": 1}, "on_each_pair's_order": {"agree": 3, "disagree": 0}, "mean_difference": 0.433, "mean_absolute_difference_as_percent_of_the_mean_size": 71.0, "mean_absolute_difference_in_changes_between_members_as_percent_of_their_mean_size": 3.1}, "rev-vdW-DF2 against r²SCAN+rVV10": {"on_each_member's_sign": {"agree": 2, "disagree": 0, "too_close_to_tell": 1}, "on_each_pair's_order": {"agree": 3, "disagree": 0}, "mean_difference": 0.17, "mean_absolute_difference_as_percent_of_the_mean_size": 27.9, "mean_absolute_difference_in_changes_between_members_as_percent_of_their_mean_size": 9.4}, "PBE0-D3(BJ) against r²SCAN+rVV10": {"on_each_member's_sign": {"agree": 2, "disagree": 0, "too_close_to_tell": 1}, "on_each_pair's_order": {"agree": 3, "disagree": 0}, "mean_difference": -0.13, "mean_absolute_difference_as_percent_of_the_mean_size": 21.3, "mean_absolute_difference_in_changes_between_members_as_percent_of_their_mean_size": 15.0}}}, {"quantity": "a typical energy of reaction, in eV", "methods_and_checks": ["Plane-wave PAW DFT in VASP 6.6.1, at Γ, in periodic amorphous cells with no surface, which a learned potential quenched or annealed and DFT relaxed. The learned potential PET-MAD searched the bonds, and r²SCAN+rVV10 repeated a few. The other methods are single points at its structures. A molecule H–Y splits across a bond M–X, to give M–Y and X–H. It reacts, with no second one to help it, and energies have no zero-point term. A top is a path's highest saddle, and its barrier counts from the lowest minimum found before it, inside the film. A lowest value is among the few bonds that DFT repeated, and a typical one is a mean over about three near the potential's median. Energies over the free gas include the strain of making room in a cell of fixed volume, which a surface would spare, and which can outweigh the bonds' own energies in a dense film or for a large molecule. At a metal, Y usually ends among several cations, of which M is only one and needn't be the nearest, so a film's different bonds can give much the same products. In a silicate X may have no second Si, so that the reaction there cuts no bridge between two Si. These reactions missed our thin check against measurements: the lowest energies of reaction were about 1.1 eV (530%) too low, the measured ones lay between our lowest and typical ones, and one of three orders was wrong. In small molecules all four functionals put such tops about 0.2 eV (15%) under CCSD(T)'s, so their agreement doesn't bound the error. A typical value is also unsure by about 0.2 eV (11 to 27%), from the choice of bonds. In films with a metal, a harder search moved values by up to 0.4 eV (about half their size), and a large molecule's typical ones by far more."], "members": [{"member": "Hf–O", "note": "It's over 3 bonds. The potential found a path of this reaction's own at only 7 of 24 random bonds. M and X stay bonded at 3 of them.", "r²SCAN+rVV10": 1.56, "r²SCAN": 2.01, "rev-vdW-DF2": 1.63, "PBE0-D3(BJ)": 1.31}, {"member": "Si–N", "note": "It's over 3 bonds. The potential found a path of this reaction's own at only 4 of 24 random bonds. M and X stay bonded at 2 of them.", "r²SCAN+rVV10": 0.51, "r²SCAN": 0.94, "rev-vdW-DF2": 0.65, "PBE0-D3(BJ)": 0.29}, {"member": "Si–O", "note": "It's over 3 bonds. The potential found a path of this reaction's own at only 5 of 24 random bonds. M and X stay bonded at 2 of them.", "r²SCAN+rVV10": 0.94, "r²SCAN": 1.4, "rev-vdW-DF2": 1.03, "PBE0-D3(BJ)": 0.78}], "agreement": {"margin": 0.1, "all methods": {"on_each_member's_sign": {"agree": 3, "disagree": 0}, "on_each_pair's_order": {"agree": 3, "disagree": 0}}, "r²SCAN against r²SCAN+rVV10": {"on_each_member's_sign": {"agree": 3, "disagree": 0}, "on_each_pair's_order": {"agree": 3, "disagree": 0}, "mean_difference": 0.447, "mean_absolute_difference_as_percent_of_the_mean_size": 44.5, "mean_absolute_difference_in_changes_between_members_as_percent_of_their_mean_size": 2.9}, "rev-vdW-DF2 against r²SCAN+rVV10": {"on_each_member's_sign": {"agree": 3, "disagree": 0}, "on_each_pair's_order": {"agree": 3, "disagree": 0}, "mean_difference": 0.1, "mean_absolute_difference_as_percent_of_the_mean_size": 10.0, "mean_absolute_difference_in_changes_between_members_as_percent_of_their_mean_size": 6.7}, "PBE0-D3(BJ) against r²SCAN+rVV10": {"on_each_member's_sign": {"agree": 3, "disagree": 0}, "on_each_pair's_order": {"agree": 3, "disagree": 0}, "mean_difference": -0.21, "mean_absolute_difference_as_percent_of_the_mean_size": 20.9, "mean_absolute_difference_in_changes_between_members_as_percent_of_their_mean_size": 8.6}}}]}